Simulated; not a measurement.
{"material": "amorphous B₀.₆Si₀.₄O₁.₄₆N₀.₁₆ on 4H-SiC", "family": "amorphous insulators on GaN and silicon carbide", "design": {"channel": "4H-SiC", "host": "B", "guest": "Si", "share": 0.4, "nitrogen": 0.1}, "what": "one periodic stack of amorphous B₀.₆Si₀.₄O₁.₄₆N₀.₁₆ and 4H-SiC(0001), with two interfaces", "formula": "B27C120H24N9O75Si138", "method": "Quenched from the melt with the learned potential PET-MAD, and partly relaxed in r²SCAN with the channel's inner planes held. The barriers use this stack's line-up, HSE06 edges for the channel, and dielectric-dependent PBE0 edges for the vibrating glass. The channel is two mirrored halves, whose backs are capped with hydrogen and face each other across a gap.", "check_against_measurements": {"summary": "Barriers for holes were compared with 18 photoemission values from three groups, mostly of simple oxides on GaN. A change of insulator within one group's values was 0.63 eV off, against 1.03 eV for predicting no change, but among the metal oxides alone it was hardly better than predicting no change. Barriers for electrons failed the same check (1.6 eV off, no better than no change), and oxynitrides, the interface's own dipole and the other properties are unchecked.", "properties": {"barrier for holes": {"bar": "missed, with an error in a change of 0.63 eV, where 0.5 was allowed and predicting no change gives 1.03", "least_change_taken_as_resolved": "0.65 eV"}}, "failed": {"barrier for electrons": "an error in a change of 1.63 eV, against a bar of 0.50 and 1.60 for predicting no change"}}, "known_limit": "Against 12 measured cases on GaN and SiC, ten of this method's conduction edges were within about 0.8 eV, as often high as low. MgO's was about 3 eV too low, and that of an oxide of Al and Ti 1.5 eV too high. So a change in the barrier for electrons between insulators was no better than predicting none.", "caveats": ["By our own rule, a cell is partly crystallised if its cations' strongest Bragg peak is over half a perfect crystal's. Glassy ones have 0.15 to 0.4 of it, and some lie between.", "The hybrid's gaps of these glasses can miss those of real films by about 2 eV either way. Silica's is 9.9 eV against a measured 8.9 (Afanas'ev and Stesmans, 2000), and MgO's barriers on GaN are 2.3 eV for holes and 0.1 for electrons, against a measured 1.2 and 2.8 (Supardan and colleagues, 2019)."], "quench_ps": 13.8, "partly_crystallised": false, "strongest_bragg_peak_of_the_cations": 0.176, "barriers_ev": {"electrons": 3.901, "holes": 2.248}, "r2scan_gap_at_one_k_point_ev": 0.379, "largest_force_left_ev_angstrom": 0.143, "structure_from_learned_potential": {"lattice_angstrom": [[9.228, 5.328, 0.0], [-9.228, 5.328, 0.0], [0.0, 0.0, 46.83]], "sites_fractional": [["Si", 0.9957, 0.4988, 0.5859], ["Si", 0.1742, 0.841, 0.5888], ["Si", 0.0007, 0.0115, 0.5844], ["Si", 0.168, 0.3361, 0.5843], ["Si", 0.3323, 0.6569, 0.5873], ["Si", 0.3282, 0.1681, 0.5832], ["Si", 0.4933, 0.4992, 0.5858], ["Si", 0.663, 0.8331, 0.578], ["Si", 0.5005, 0.0054, 0.5829], ["Si", 0.6658, 0.3386, 0.5844], ["Si", 0.8364, 0.6742, 0.5884], ["Si", 0.8264, 0.1705, 0.5853], ["C", 0.1666, 0.6679, 0.5749], ["C", 0.3327, 0.0013, 0.5713], ["C", 0.1645, 0.1698, 0.5696], ["C", 0.3326, 0.4992, 0.5698], ["C", 0.4955, 0.8323, 0.5721], ["C", 0.4992, 0.336, 0.572], ["C", 0.6666, 0.6669, 0.5733], ["C", 0.828, 0.0024, 0.5718], ["C", 0.6648, 0.1714, 0.5701], ["C", 0.8333, 0.5075, 0.5722], ["C", 0.0033, 0.8398, 0.5747], ["C", 0.9971, 0.3328, 0.5721], ["Si", 0.1663, 0.6666, 0.5328], ["Si", 0.3325, 0.9998, 0.5313], ["Si", 0.1665, 0.1674, 0.5305], ["Si", 0.3328, 0.4994, 0.5309], ["Si", 0.4984, 0.8324, 0.5309], ["Si", 0.4998, 0.3337, 0.5315], ["Si", 0.6667, 0.6657, 0.5313], ["Si", 0.8329, 0.0013, 0.5306], ["Si", 0.6666, 0.1682, 0.5306], ["Si", 0.8338, 0.502, 0.5318], ["Si", 0.0014, 0.8341, 0.5326], ["Si", 0.9994, 0.3334, 0.5317], ["C", 0.1667, 0.5, 0.5181], ["C", 0.3333, 0.8333, 0.5181], ["C", 0.1667, 1.0, 0.5181], ["C", 0.3333, 0.3333, 0.5181], ["C", 0.5, 0.6667, 0.5181], ["C", 0.5, 0.1667, 0.5181], ["C", 0.6667, 0.5, 0.5181], ["C", 0.8333, 0.8333, 0.5181], ["C", 0.6667, 1.0, 0.5181], ["C", 0.8333, 0.3333, 0.5181], ["C", 0.0, 0.6667, 0.5181], ["C", 0.0, 0.1667, 0.5181], ["Si", 0.1667, 0.5, 0.4777], ["Si", 0.3333, 0.8333, 0.4777], ["Si", 0.1667, 1.0, 0.4777], ["Si", 0.3333, 0.3333, 0.4777], ["Si", 0.5, 0.6667, 0.4777], ["Si", 0.5, 0.1667, 0.4777], ["Si", 0.6667, 0.5, 0.4777], ["Si", 0.8333, 0.8333, 0.4777], ["Si", 0.6667, 1.0, 0.4777], ["Si", 0.8333, 0.3333, 0.4777], ["Si", 0.0, 0.6667, 0.4777], ["Si", 0.0, 0.1667, 0.4777], ["C", 0.1667, 0.6667, 0.4642], ["C", 0.3333, 0.0, 0.4642], ["C", 0.1667, 0.1667, 0.4642], ["C", 0.3333, 0.5, 0.4642], ["C", 0.5, 0.8333, 0.4642], ["C", 0.5, 0.3333, 0.4642], ["C", 0.6667, 0.6667, 0.4642], ["C", 0.8333, 0.0, 0.4642], ["C", 0.6667, 0.1667, 0.4642], ["C", 0.8333, 0.5, 0.4642], ["C", 0.0, 0.8333, 0.4642], ["C", 0.0, 0.3333, 0.4642], ["Si", 0.1667, 0.6667, 0.4239], ["Si", 0.3333, 0.0, 0.4239], ["Si", 0.1667, 0.1667, 0.4239], ["Si", 0.3333, 0.5, 0.4239], ["Si", 0.5, 0.8333, 0.4239], ["Si", 0.5, 0.3333, 0.4239], ["Si", 0.6667, 0.6667, 0.4239], ["Si", 0.8333, 0.0, 0.4239], ["Si", 0.6667, 0.1667, 0.4239], ["Si", 0.8333, 0.5, 0.4239], ["Si", 0.0, 0.8333, 0.4239], ["Si", 0.0, 0.3333, 0.4239], ["C", 1.0, 0.5, 0.4106], ["C", 0.1667, 0.8333, 0.4106], ["C", 0.0, 0.0, 0.4106], ["C", 0.1667, 0.3333, 0.4106], ["C", 0.3333, 0.6667, 0.4106], ["C", 0.3333, 0.1667, 0.4106], ["C", 0.5, 0.5, 0.4106], ["C", 0.6667, 0.8333, 0.4106], ["C", 0.5, 1.0, 0.4106], ["C", 0.6667, 0.3333, 0.4106], ["C", 0.8333, 0.6667, 0.4106], ["C", 0.8333, 0.1667, 0.4106], ["Si", 1.0, 0.5, 0.3701], ["Si", 0.1667, 0.8333, 0.3701], ["Si", 0.0, 0.0, 0.3701], ["Si", 0.1667, 0.3333, 0.3701], ["Si", 0.3333, 0.6667, 0.3701], ["Si", 0.3333, 0.1667, 0.3701], ["Si", 0.5, 0.5, 0.3701], ["Si", 0.6667, 0.8333, 0.3701], ["Si", 0.5, 1.0, 0.3701], ["Si", 0.6667, 0.3333, 0.3701], ["Si", 0.8333, 0.6667, 0.3701], ["Si", 0.8333, 0.1667, 0.3701], ["C", 0.1667, 0.6667, 0.3567], ["C", 0.3333, 0.0, 0.3567], ["C", 0.1667, 0.1667, 0.3567], ["C", 0.3333, 0.5, 0.3567], ["C", 0.5, 0.8333, 0.3567], ["C", 0.5, 0.3333, 0.3567], ["C", 0.6667, 0.6667, 0.3567], ["C", 0.8333, 0.0, 0.3567], ["C", 0.6667, 0.1667, 0.3567], ["C", 0.8333, 0.5, 0.3567], ["C", 0.0, 0.8333, 0.3567], ["C", 0.0, 0.3333, 0.3567], ["H", 0.1667, 0.6667, 0.3338], ["H", 0.3333, 0.0, 0.3338], ["H", 0.1667, 0.1667, 0.3338], ["H", 0.3333, 0.5, 0.3338], ["H", 0.5, 0.8333, 0.3338], ["H", 0.5, 0.3333, 0.3338], ["H", 0.6667, 0.6667, 0.3338], ["H", 0.8333, 0.0, 0.3338], ["H", 0.6667, 0.1667, 0.3338], ["H", 0.8333, 0.5, 0.3338], ["H", 0.0, 0.8333, 0.3338], ["H", 0.0, 0.3333, 0.3338], ["Si", 0.002, 0.5001, 0.9989], ["Si", 0.1641, 0.8354, 0.9993], ["Si", 0.0012, 0.0036, 0.0021], ["Si", 0.1647, 0.3345, 0.0019], ["Si", 0.3335, 0.6705, 0.9994], ["Si", 0.3385, 0.1748, 0.9999], ["Si", 0.4997, 0.51, 0.0002], ["Si", 0.671, 0.836, 0.0002], ["Si", 0.5052, 0.9995, 0.9988], ["Si", 0.667, 0.3352, 0.0006], ["Si", 0.8356, 0.673, 0.0003], ["Si", 0.8312, 0.1639, 0.9989], ["C", 0.166, 0.6694, 0.0125], ["C", 0.3364, 0.0039, 0.0106], ["C", 0.1713, 0.1701, 0.0142], ["C", 0.3309, 0.5028, 0.0136], ["C", 0.4996, 0.8336, 0.0137], ["C", 0.5018, 0.3396, 0.0125], ["C", 0.6683, 0.668, 0.0138], ["C", 0.8371, 0.0049, 0.0147], ["C", 0.6671, 0.1687, 0.0131], ["C", 0.8349, 0.5027, 0.012], ["C", 0.0013, 0.8366, 0.0146], ["C", 0.9972, 0.3328, 0.013], ["Si", 0.1664, 0.6671, 0.0533], ["Si", 0.3339, 0.0005, 0.053], ["Si", 0.1676, 0.1671, 0.0544], ["Si", 0.3331, 0.5012, 0.0539], ["Si", 0.4998, 0.8334, 0.0536], ["Si", 0.5, 0.3343, 0.0537], ["Si", 0.6671, 0.6671, 0.0539], ["Si", 0.8337, 0.001, 0.0541], ["Si", 0.667, 0.1666, 0.0536], ["Si", 0.8339, 0.5005, 0.0534], ["Si", 0.9999, 0.8336, 0.0543], ["Si", 0.9989, 0.3328, 0.0536], ["C", 0.1667, 0.5, 0.0671], ["C", 0.3333, 0.8333, 0.0671], ["C", 0.1667, 1.0, 0.0671], ["C", 0.3333, 0.3333, 0.0671], ["C", 0.5, 0.6667, 0.0671], ["C", 0.5, 0.1667, 0.0671], ["C", 0.6667, 0.5, 0.0671], ["C", 0.8333, 0.8333, 0.0671], ["C", 0.6667, 1.0, 0.0671], ["C", 0.8333, 0.3333, 0.0671], ["C", 0.0, 0.6667, 0.0671], ["C", 0.0, 0.1667, 0.0671], ["Si", 0.1667, 0.5, 0.1075], ["Si", 0.3333, 0.8333, 0.1075], ["Si", 0.1667, 1.0, 0.1075], ["Si", 0.3333, 0.3333, 0.1075], ["Si", 0.5, 0.6667, 0.1075], ["Si", 0.5, 0.1667, 0.1075], ["Si", 0.6667, 0.5, 0.1075], ["Si", 0.8333, 0.8333, 0.1075], ["Si", 0.6667, 1.0, 0.1075], ["Si", 0.8333, 0.3333, 0.1075], ["Si", 0.0, 0.6667, 0.1075], ["Si", 0.0, 0.1667, 0.1075], ["C", 0.1667, 0.6667, 0.121], ["C", 0.3333, 0.0, 0.121], ["C", 0.1667, 0.1667, 0.121], ["C", 0.3333, 0.5, 0.121], ["C", 0.5, 0.8333, 0.121], ["C", 0.5, 0.3333, 0.121], ["C", 0.6667, 0.6667, 0.121], ["C", 0.8333, 0.0, 0.121], ["C", 0.6667, 0.1667, 0.121], ["C", 0.8333, 0.5, 0.121], ["C", 0.0, 0.8333, 0.121], ["C", 0.0, 0.3333, 0.121], ["Si", 0.1667, 0.6667, 0.1613], ["Si", 0.3333, 0.0, 0.1613], ["Si", 0.1667, 0.1667, 0.1613], ["Si", 0.3333, 0.5, 0.1613], ["Si", 0.5, 0.8333, 0.1613], ["Si", 0.5, 0.3333, 0.1613], ["Si", 0.6667, 0.6667, 0.1613], ["Si", 0.8333, 0.0, 0.1613], ["Si", 0.6667, 0.1667, 0.1613], ["Si", 0.8333, 0.5, 0.1613], ["Si", 0.0, 0.8333, 0.1613], ["Si", 0.0, 0.3333, 0.1613], ["C", 1.0, 0.5, 0.1746], ["C", 0.1667, 0.8333, 0.1746], ["C", 0.0, 0.0, 0.1746], ["C", 0.1667, 0.3333, 0.1746], ["C", 0.3333, 0.6667, 0.1746], ["C", 0.3333, 0.1667, 0.1746], ["C", 0.5, 0.5, 0.1746], ["C", 0.6667, 0.8333, 0.1746], ["C", 0.5, 1.0, 0.1746], ["C", 0.6667, 0.3333, 0.1746], ["C", 0.8333, 0.6667, 0.1746], ["C", 0.8333, 0.1667, 0.1746], ["Si", 1.0, 0.5, 0.2151], ["Si", 0.1667, 0.8333, 0.2151], ["Si", 0.0, 0.0, 0.2151], ["Si", 0.1667, 0.3333, 0.2151], ["Si", 0.3333, 0.6667, 0.2151], ["Si", 0.3333, 0.1667, 0.2151], ["Si", 0.5, 0.5, 0.2151], ["Si", 0.6667, 0.8333, 0.2151], ["Si", 0.5, 1.0, 0.2151], ["Si", 0.6667, 0.3333, 0.2151], ["Si", 0.8333, 0.6667, 0.2151], ["Si", 0.8333, 0.1667, 0.2151], ["C", 0.1667, 0.6667, 0.2285], ["C", 0.3333, 0.0, 0.2285], ["C", 0.1667, 0.1667, 0.2285], ["C", 0.3333, 0.5, 0.2285], ["C", 0.5, 0.8333, 0.2285], ["C", 0.5, 0.3333, 0.2285], ["C", 0.6667, 0.6667, 0.2285], ["C", 0.8333, 0.0, 0.2285], ["C", 0.6667, 0.1667, 0.2285], ["C", 0.8333, 0.5, 0.2285], ["C", 0.0, 0.8333, 0.2285], ["C", 0.0, 0.3333, 0.2285], ["H", 0.1667, 0.6667, 0.2514], ["H", 0.3333, 0.0, 0.2514], ["H", 0.1667, 0.1667, 0.2514], ["H", 0.3333, 0.5, 0.2514], ["H", 0.5, 0.8333, 0.2514], ["H", 0.5, 0.3333, 0.2514], ["H", 0.6667, 0.6667, 0.2514], ["H", 0.8333, 0.0, 0.2514], ["H", 0.6667, 0.1667, 0.2514], ["H", 0.8333, 0.5, 0.2514], ["H", 0.0, 0.8333, 0.2514], ["H", 0.0, 0.3333, 0.2514], ["O", 0.8962, 0.4487, 0.7846], ["O", 0.4335, 0.1856, 0.9036], ["O", 0.0898, 0.409, 0.916], ["Si", 0.9852, 0.4367, 0.7578], ["Si", 0.9888, 0.4687, 0.9296], ["B", 0.2405, 0.7048, 0.7684], ["B", 0.5422, 0.1187, 0.8248], ["O", 0.1414, 0.8373, 0.9643], ["O", 0.4562, 0.0032, 0.8079], ["O", 0.3302, 0.8283, 0.6614], ["Si", 0.2334, 0.8916, 0.7271], ["B", 0.1452, 0.7293, 0.8275], ["O", 0.3887, 0.941, 0.7128], ["B", 0.919, 0.5293, 0.8088], ["O", 0.3062, 0.1631, 0.6165], ["O", 0.1981, 0.8628, 0.6234], ["O", 0.1911, 0.3724, 0.8737], ["B", 0.9957, 0.806, 0.6958], ["B", 0.612, 0.5034, 0.8425], ["N", 0.6143, 0.037, 0.673], ["O", 0.8684, 0.2681, 0.8482], ["O", 0.73, 0.6405, 0.8448], ["N", 0.4845, 0.6804, 0.9262], ["N", 0.8122, 0.3758, 0.9201], ["O", 0.9927, 0.0592, 0.6165], ["Si", 0.9344, 0.253, 0.6912], ["O", 0.8328, 0.8707, 0.6515], ["O", 0.0285, 0.0965, 0.7443], ["O", 0.4964, 0.1368, 0.8513], ["O", 0.1006, 0.3675, 0.7002], ["O", 0.6211, 0.5268, 0.7523], ["O", 0.7632, 0.9831, 0.8546], ["B", 0.9613, 0.1764, 0.7415], ["O", 0.6928, 0.3433, 0.6197], ["B", 0.4128, 0.3994, 0.8051], ["B", 0.8206, 0.338, 0.6236], ["O", 0.3304, 0.2003, 0.9618], ["O", 0.3918, 0.3603, 0.7771], ["O", 0.1511, 0.5667, 0.7596], ["Si", 0.4095, 0.8376, 0.8154], ["N", 0.0316, 0.6737, 0.8121], ["O", 0.6514, 0.3297, 0.9647], ["B", 0.5719, 0.8071, 0.9069], ["B", 0.7909, 0.3098, 0.8321], ["O", 0.5821, 0.6069, 0.6999], ["B", 0.2384, 0.4707, 0.693], ["N", 0.0259, 0.0094, 0.9648], ["O", 0.3398, 0.0516, 0.6595], ["O", 0.5284, 0.9976, 0.9641], ["B", 0.8626, 0.759, 0.649], ["Si", 0.901, 0.1416, 0.8577], ["B", 0.3701, 0.702, 0.9374], ["O", 0.9006, 0.4457, 0.7299], ["O", 0.1854, 0.3487, 0.6185], ["O", 0.0038, 0.4858, 0.9644], ["O", 0.2743, 0.7844, 0.8388], ["Si", 0.4413, 0.2275, 0.8694], ["N", 0.6877, 0.8514, 0.9656], ["O", 0.8379, 0.6842, 0.6233], ["O", 0.3403, 0.539, 0.7139], ["Si", 0.2818, 0.1625, 0.6507], ["Si", 0.6025, 0.4864, 0.7173], ["O", 0.1526, 0.3093, 0.967], ["O", 0.7192, 0.4551, 0.7016], ["B", 0.6255, 0.8688, 0.8547], ["N", 0.7997, 0.1901, 0.6219], ["O", 0.9597, 0.1874, 0.8905], ["O", 0.9644, 0.9019, 0.7099], ["Si", 0.2021, 0.2744, 0.8477], ["O", 0.1931, 0.0175, 0.734], ["B", 0.5013, 0.5628, 0.9379], ["Si", 0.9645, 0.0386, 0.6507], ["Si", 0.9986, 0.8436, 0.952], ["B", 0.7321, 0.3511, 0.9424], ["O", 0.348, 0.6287, 0.62], ["O", 0.2955, 0.3751, 0.8214], ["O", 0.9865, 0.8557, 0.9183], ["O", 0.8681, 0.1519, 0.7192], ["O", 0.5684, 0.7826, 0.8783], ["O", 0.2341, 0.8188, 0.7573], ["Si", 0.3294, 0.4625, 0.6379], ["Si", 0.4597, 0.8983, 0.6861], ["O", 0.7234, 0.6269, 0.8951], ["Si", 0.6423, 0.0799, 0.6405], ["O", 0.988, 0.2854, 0.7604], ["O", 0.4999, 0.7765, 0.6964], ["O", 0.0595, 0.6322, 0.9171], ["N", 0.5558, 0.4132, 0.8681], ["B", 0.8217, 0.4142, 0.7054], ["O", 0.549, 0.4582, 0.8164], ["O", 0.177, 0.8491, 0.8935], ["O", 0.5427, 0.8326, 0.8305], ["O", 0.0364, 0.1575, 0.8389], ["O", 0.2807, 0.186, 0.8588], ["O", 0.9251, 0.7297, 0.6714], ["O", 0.4875, 0.5266, 0.9661], ["O", 0.213, 0.2128, 0.9205], ["B", 0.8025, 0.6837, 0.8703], ["O", 0.9541, 0.459, 0.6202], ["O", 0.3203, 0.7682, 0.9188], ["O", 0.6775, 0.2107, 0.8159], ["O", 0.4494, 0.34, 0.7275], ["O", 0.1014, 0.7803, 0.7058], ["O", 0.4825, 0.496, 0.6201], ["O", 0.3176, 0.6661, 0.9646], ["B", 0.4747, 0.6431, 0.7033], ["O", 0.1162, 0.0646, 0.6628], ["Si", 0.6704, 0.9828, 0.9517], ["B", 0.0369, 0.8254, 0.8939], ["B", 0.2902, 0.9146, 0.6478], ["Si", 0.3878, 0.2711, 0.9257], ["O", 0.6426, 0.9478, 0.9171], ["B", 0.0814, 0.3226, 0.8937], ["Si", 0.153, 0.1722, 0.9528], ["O", 0.9288, 0.1525, 0.6651], ["O", 0.2777, 0.5169, 0.6657], ["O", 0.8477, 0.341, 0.6838], ["O", 0.8588, 0.6998, 0.9654], ["O", 0.3423, 0.3283, 0.6589], ["O", 0.8082, 0.1436, 0.9637], ["O", 0.5101, 0.0073, 0.6177], ["B", 0.0608, 0.0061, 0.7292], ["B", 0.5971, 0.496, 0.8944], ["N", 0.5067, 0.4502, 0.9202], ["B", 0.1904, 0.7503, 0.9104], ["B", 0.483, 0.4043, 0.7544], ["O", 0.3471, 0.7307, 0.7884], ["O", 0.8315, 0.453, 0.8317], ["O", 0.9482, 0.7782, 0.8706]]}, "structure_after_r2scan": {"lattice_angstrom": [[9.228, 5.328, 0.0], [-9.228, 5.328, 0.0], [0.0, 0.0, 46.83]], "sites_fractional": [["Si", 0.9988, 0.4987, 0.5859], ["Si", 0.1788, 0.8396, 0.589], ["Si", 0.0034, 0.0079, 0.585], ["Si", 0.1707, 0.3342, 0.5844], ["Si", 0.3337, 0.6548, 0.5875], ["Si", 0.3309, 0.1661, 0.5835], ["Si", 0.4962, 0.4983, 0.5857], ["Si", 0.6654, 0.8322, 0.5784], ["Si", 0.5044, 0.0046, 0.5831], ["Si", 0.6683, 0.3372, 0.5847], ["Si", 0.84, 0.6727, 0.5884], ["Si", 0.8312, 0.1709, 0.5855], ["C", 0.169, 0.6671, 0.5748], ["C", 0.3364, 0.0007, 0.5714], ["C", 0.1663, 0.1676, 0.5701], ["C", 0.3346, 0.4979, 0.5698], ["C", 0.4974, 0.8308, 0.5722], ["C", 0.5013, 0.3346, 0.5723], ["C", 0.6695, 0.6664, 0.5733], ["C", 0.8315, 0.0018, 0.5721], ["C", 0.6681, 0.1706, 0.5702], ["C", 0.8354, 0.5061, 0.5721], ["C", 0.0067, 0.8383, 0.5747], ["C", 0.0009, 0.3331, 0.5721], ["Si", 0.1667, 0.6662, 0.5329], ["Si", 0.3332, 0.9998, 0.5314], ["Si", 0.1667, 0.1669, 0.5309], ["Si", 0.333, 0.499, 0.531], ["Si", 0.4986, 0.832, 0.531], ["Si", 0.5001, 0.3333, 0.5317], ["Si", 0.6671, 0.6657, 0.5314], ["Si", 0.8332, 0.0011, 0.5308], ["Si", 0.6669, 0.1681, 0.5309], ["Si", 0.8341, 0.5017, 0.5319], ["Si", 0.0023, 0.8339, 0.5328], ["Si", 0.0, 0.3333, 0.5317], ["C", 0.1667, 0.5, 0.5181], ["C", 0.3333, 0.8333, 0.5181], ["C", 0.1667, 1.0, 0.5181], ["C", 0.3333, 0.3333, 0.5181], ["C", 0.5, 0.6667, 0.5181], ["C", 0.5, 0.1667, 0.5181], ["C", 0.6667, 0.5, 0.5181], ["C", 0.8333, 0.8333, 0.5181], ["C", 0.6667, 1.0, 0.5181], ["C", 0.8333, 0.3333, 0.5181], ["C", 0.0, 0.6667, 0.5181], ["C", 0.0, 0.1667, 0.5181], ["Si", 0.1667, 0.5, 0.4777], ["Si", 0.3333, 0.8333, 0.4777], ["Si", 0.1667, 1.0, 0.4777], ["Si", 0.3333, 0.3333, 0.4777], ["Si", 0.5, 0.6667, 0.4777], ["Si", 0.5, 0.1667, 0.4777], ["Si", 0.6667, 0.5, 0.4777], ["Si", 0.8333, 0.8333, 0.4777], ["Si", 0.6667, 1.0, 0.4777], ["Si", 0.8333, 0.3333, 0.4777], ["Si", 0.0, 0.6667, 0.4777], ["Si", 0.0, 0.1667, 0.4777], ["C", 0.1667, 0.6667, 0.4642], ["C", 0.3333, 0.0, 0.4642], ["C", 0.1667, 0.1667, 0.4642], ["C", 0.3333, 0.5, 0.4642], ["C", 0.5, 0.8333, 0.4642], ["C", 0.5, 0.3333, 0.4642], ["C", 0.6667, 0.6667, 0.4642], ["C", 0.8333, 0.0, 0.4642], ["C", 0.6667, 0.1667, 0.4642], ["C", 0.8333, 0.5, 0.4642], ["C", 0.0, 0.8333, 0.4642], ["C", 0.0, 0.3333, 0.4642], ["Si", 0.1667, 0.6667, 0.4239], ["Si", 0.3333, 0.0, 0.4239], ["Si", 0.1667, 0.1667, 0.4239], ["Si", 0.3333, 0.5, 0.4239], ["Si", 0.5, 0.8333, 0.4239], ["Si", 0.5, 0.3333, 0.4239], ["Si", 0.6667, 0.6667, 0.4239], ["Si", 0.8333, 0.0, 0.4239], ["Si", 0.6667, 0.1667, 0.4239], ["Si", 0.8333, 0.5, 0.4239], ["Si", 0.0, 0.8333, 0.4239], ["Si", 0.0, 0.3333, 0.4239], ["C", 1.0, 0.5, 0.4106], ["C", 0.1667, 0.8333, 0.4106], ["C", 0.0, 0.0, 0.4106], ["C", 0.1667, 0.3333, 0.4106], ["C", 0.3333, 0.6667, 0.4106], ["C", 0.3333, 0.1667, 0.4106], ["C", 0.5, 0.5, 0.4106], ["C", 0.6667, 0.8333, 0.4106], ["C", 0.5, 1.0, 0.4106], ["C", 0.6667, 0.3333, 0.4106], ["C", 0.8333, 0.6667, 0.4106], ["C", 0.8333, 0.1667, 0.4106], ["Si", 1.0, 0.5, 0.3701], ["Si", 0.1667, 0.8333, 0.3701], ["Si", 0.0, 0.0, 0.3701], ["Si", 0.1667, 0.3333, 0.3701], ["Si", 0.3333, 0.6667, 0.3701], ["Si", 0.3333, 0.1667, 0.3701], ["Si", 0.5, 0.5, 0.3701], ["Si", 0.6667, 0.8333, 0.3701], ["Si", 0.5, 1.0, 0.3701], ["Si", 0.6667, 0.3333, 0.3701], ["Si", 0.8333, 0.6667, 0.3701], ["Si", 0.8333, 0.1667, 0.3701], ["C", 0.1667, 0.6667, 0.3567], ["C", 0.3333, 0.0, 0.3567], ["C", 0.1667, 0.1667, 0.3567], ["C", 0.3333, 0.5, 0.3567], ["C", 0.5, 0.8333, 0.3567], ["C", 0.5, 0.3333, 0.3567], ["C", 0.6667, 0.6667, 0.3567], ["C", 0.8333, 0.0, 0.3567], ["C", 0.6667, 0.1667, 0.3567], ["C", 0.8333, 0.5, 0.3567], ["C", 0.0, 0.8333, 0.3567], ["C", 0.0, 0.3333, 0.3567], ["H", 0.1667, 0.6667, 0.3338], ["H", 0.3333, 0.0, 0.3338], ["H", 0.1667, 0.1667, 0.3338], ["H", 0.3333, 0.5, 0.3338], ["H", 0.5, 0.8333, 0.3338], ["H", 0.5, 0.3333, 0.3338], ["H", 0.6667, 0.6667, 0.3338], ["H", 0.8333, 0.0, 0.3338], ["H", 0.6667, 0.1667, 0.3338], ["H", 0.8333, 0.5, 0.3338], ["H", 0.0, 0.8333, 0.3338], ["H", 0.0, 0.3333, 0.3338], ["Si", 0.9998, 0.4956, 0.9989], ["Si", 0.1622, 0.8312, 0.9993], ["Si", 0.9979, 0.9988, 0.002], ["Si", 0.1628, 0.3306, 0.0019], ["Si", 0.332, 0.6659, 0.9997], ["Si", 0.3357, 0.17, 1.0], ["Si", 0.498, 0.5047, 0.0002], ["Si", 0.6684, 0.8316, 0.0002], ["Si", 0.5031, 0.9954, 0.9987], ["Si", 0.6647, 0.3311, 0.0007], ["Si", 0.8335, 0.6689, 0.0003], ["Si", 0.8284, 0.1593, 0.9988], ["C", 0.1643, 0.6656, 0.0125], ["C", 0.3344, 0.0001, 0.0106], ["C", 0.1689, 0.1661, 0.0142], ["C", 0.3296, 0.4987, 0.0136], ["C", 0.4975, 0.8301, 0.0139], ["C", 0.4997, 0.3353, 0.0126], ["C", 0.6664, 0.6639, 0.0138], ["C", 0.8345, 0.0009, 0.0147], ["C", 0.6652, 0.1654, 0.0131], ["C", 0.8331, 0.4991, 0.012], ["C", 0.9995, 0.8329, 0.0146], ["C", 0.9954, 0.3289, 0.0131], ["Si", 0.1661, 0.6665, 0.0532], ["Si", 0.3337, 0.9998, 0.0529], ["Si", 0.1672, 0.1664, 0.0542], ["Si", 0.3328, 0.5003, 0.0538], ["Si", 0.4994, 0.8327, 0.0535], ["Si", 0.4997, 0.3336, 0.0536], ["Si", 0.6667, 0.6663, 0.0537], ["Si", 0.8336, 0.0005, 0.054], ["Si", 0.6667, 0.1659, 0.0535], ["Si", 0.8335, 0.4999, 0.0532], ["Si", 0.9995, 0.833, 0.0542], ["Si", 0.9984, 0.3319, 0.0535], ["C", 0.1667, 0.5, 0.0671], ["C", 0.3333, 0.8333, 0.0671], ["C", 0.1667, 1.0, 0.0671], ["C", 0.3333, 0.3333, 0.0671], ["C", 0.5, 0.6667, 0.0671], ["C", 0.5, 0.1667, 0.0671], ["C", 0.6667, 0.5, 0.0671], ["C", 0.8333, 0.8333, 0.0671], ["C", 0.6667, 1.0, 0.0671], ["C", 0.8333, 0.3333, 0.0671], ["C", 0.0, 0.6667, 0.0671], ["C", 0.0, 0.1667, 0.0671], ["Si", 0.1667, 0.5, 0.1075], ["Si", 0.3333, 0.8333, 0.1075], ["Si", 0.1667, 1.0, 0.1075], ["Si", 0.3333, 0.3333, 0.1075], ["Si", 0.5, 0.6667, 0.1075], ["Si", 0.5, 0.1667, 0.1075], ["Si", 0.6667, 0.5, 0.1075], ["Si", 0.8333, 0.8333, 0.1075], ["Si", 0.6667, 1.0, 0.1075], ["Si", 0.8333, 0.3333, 0.1075], ["Si", 0.0, 0.6667, 0.1075], ["Si", 0.0, 0.1667, 0.1075], ["C", 0.1667, 0.6667, 0.121], ["C", 0.3333, 0.0, 0.121], ["C", 0.1667, 0.1667, 0.121], ["C", 0.3333, 0.5, 0.121], ["C", 0.5, 0.8333, 0.121], ["C", 0.5, 0.3333, 0.121], ["C", 0.6667, 0.6667, 0.121], ["C", 0.8333, 0.0, 0.121], ["C", 0.6667, 0.1667, 0.121], ["C", 0.8333, 0.5, 0.121], ["C", 0.0, 0.8333, 0.121], ["C", 0.0, 0.3333, 0.121], ["Si", 0.1667, 0.6667, 0.1613], ["Si", 0.3333, 0.0, 0.1613], ["Si", 0.1667, 0.1667, 0.1613], ["Si", 0.3333, 0.5, 0.1613], ["Si", 0.5, 0.8333, 0.1613], ["Si", 0.5, 0.3333, 0.1613], ["Si", 0.6667, 0.6667, 0.1613], ["Si", 0.8333, 0.0, 0.1613], ["Si", 0.6667, 0.1667, 0.1613], ["Si", 0.8333, 0.5, 0.1613], ["Si", 0.0, 0.8333, 0.1613], ["Si", 0.0, 0.3333, 0.1613], ["C", 1.0, 0.5, 0.1746], ["C", 0.1667, 0.8333, 0.1746], ["C", 0.0, 0.0, 0.1746], ["C", 0.1667, 0.3333, 0.1746], ["C", 0.3333, 0.6667, 0.1746], ["C", 0.3333, 0.1667, 0.1746], ["C", 0.5, 0.5, 0.1746], ["C", 0.6667, 0.8333, 0.1746], ["C", 0.5, 1.0, 0.1746], ["C", 0.6667, 0.3333, 0.1746], ["C", 0.8333, 0.6667, 0.1746], ["C", 0.8333, 0.1667, 0.1746], ["Si", 1.0, 0.5, 0.2151], ["Si", 0.1667, 0.8333, 0.2151], ["Si", 0.0, 0.0, 0.2151], ["Si", 0.1667, 0.3333, 0.2151], ["Si", 0.3333, 0.6667, 0.2151], ["Si", 0.3333, 0.1667, 0.2151], ["Si", 0.5, 0.5, 0.2151], ["Si", 0.6667, 0.8333, 0.2151], ["Si", 0.5, 1.0, 0.2151], ["Si", 0.6667, 0.3333, 0.2151], ["Si", 0.8333, 0.6667, 0.2151], ["Si", 0.8333, 0.1667, 0.2151], ["C", 0.1667, 0.6667, 0.2285], ["C", 0.3333, 0.0, 0.2285], ["C", 0.1667, 0.1667, 0.2285], ["C", 0.3333, 0.5, 0.2285], ["C", 0.5, 0.8333, 0.2285], ["C", 0.5, 0.3333, 0.2285], ["C", 0.6667, 0.6667, 0.2285], ["C", 0.8333, 0.0, 0.2285], ["C", 0.6667, 0.1667, 0.2285], ["C", 0.8333, 0.5, 0.2285], ["C", 0.0, 0.8333, 0.2285], ["C", 0.0, 0.3333, 0.2285], ["H", 0.1667, 0.6667, 0.2514], ["H", 0.3333, 0.0, 0.2514], ["H", 0.1667, 0.1667, 0.2514], ["H", 0.3333, 0.5, 0.2514], ["H", 0.5, 0.8333, 0.2514], ["H", 0.5, 0.3333, 0.2514], ["H", 0.6667, 0.6667, 0.2514], ["H", 0.8333, 0.0, 0.2514], ["H", 0.6667, 0.1667, 0.2514], ["H", 0.8333, 0.5, 0.2514], ["H", 0.0, 0.8333, 0.2514], ["H", 0.0, 0.3333, 0.2514], ["O", 0.9361, 0.3885, 0.7947], ["O", 0.4146, 0.1609, 0.9043], ["O", 0.0831, 0.3991, 0.9159], ["Si", 0.018, 0.3889, 0.7657], ["Si", 0.9838, 0.4601, 0.9298], ["B", 0.2698, 0.6593, 0.7712], ["B", 0.519, 0.0971, 0.8269], ["O", 0.1381, 0.8316, 0.9643], ["O", 0.4838, 0.9812, 0.8098], ["O", 0.3474, 0.821, 0.6597], ["Si", 0.2492, 0.8375, 0.7273], ["B", 0.1902, 0.687, 0.8338], ["O", 0.4058, 0.8943, 0.7129], ["B", 0.9574, 0.4764, 0.8179], ["O", 0.3102, 0.155, 0.6169], ["O", 0.2092, 0.858, 0.6234], ["O", 0.1834, 0.3717, 0.8725], ["B", 0.0172, 0.7715, 0.6953], ["B", 0.6077, 0.4748, 0.8433], ["N", 0.6307, 0.0216, 0.6725], ["O", 0.7775, 0.154, 0.8429], ["O", 0.7332, 0.6063, 0.8453], ["N", 0.4794, 0.6628, 0.9265], ["N", 0.8082, 0.3681, 0.9208], ["O", 0.9922, 0.0429, 0.6179], ["Si", 0.9626, 0.2362, 0.6951], ["O", 0.8524, 0.8596, 0.6557], ["O", 0.0564, 0.051, 0.7469], ["O", 0.4438, 0.0862, 0.8514], ["O", 0.1303, 0.3512, 0.7031], ["O", 0.6308, 0.5219, 0.7566], ["O", 0.7968, 0.9371, 0.8608], ["B", 0.9929, 0.1339, 0.7439], ["O", 0.6975, 0.3421, 0.6199], ["B", 0.4081, 0.3866, 0.8053], ["B", 0.8264, 0.3387, 0.6238], ["O", 0.3233, 0.1901, 0.9619], ["O", 0.3923, 0.3479, 0.7772], ["O", 0.1863, 0.5139, 0.7677], ["Si", 0.4499, 0.8189, 0.817], ["N", 0.0699, 0.6194, 0.8208], ["O", 0.6457, 0.3228, 0.965], ["B", 0.5679, 0.7875, 0.9072], ["B", 0.7603, 0.2661, 0.8339], ["O", 0.6201, 0.5961, 0.7021], ["B", 0.2619, 0.4584, 0.6939], ["N", 0.0203, 0.0016, 0.9647], ["O", 0.3546, 0.0452, 0.6594], ["O", 0.5255, 0.991, 0.964], ["B", 0.8794, 0.7482, 0.6501], ["Si", 0.8884, 0.1103, 0.8569], ["B", 0.3682, 0.6878, 0.938], ["O", 0.9309, 0.416, 0.7401], ["O", 0.1894, 0.3418, 0.6187], ["O", 0.9993, 0.477, 0.9647], ["O", 0.3244, 0.7582, 0.8425], ["Si", 0.4206, 0.2009, 0.8699], ["N", 0.6805, 0.8411, 0.9657], ["O", 0.8441, 0.6814, 0.6232], ["O", 0.3748, 0.5262, 0.7127], ["Si", 0.2948, 0.1564, 0.6512], ["Si", 0.6364, 0.4806, 0.7225], ["O", 0.1486, 0.3027, 0.9671], ["O", 0.7676, 0.4574, 0.712], ["B", 0.653, 0.8419, 0.8565], ["N", 0.8082, 0.192, 0.6223], ["O", 0.9462, 0.191, 0.8876], ["O", 0.99, 0.8658, 0.7108], ["Si", 0.1948, 0.2714, 0.8472], ["O", 0.2134, 0.9637, 0.7365], ["B", 0.4964, 0.5456, 0.9376], ["Si", 0.9771, 0.0285, 0.6524], ["Si", 0.9954, 0.8372, 0.9518], ["B", 0.7263, 0.3431, 0.9427], ["O", 0.3453, 0.6218, 0.6201], ["O", 0.2901, 0.3678, 0.8207], ["O", 0.9872, 0.8473, 0.9179], ["O", 0.9081, 0.1189, 0.7206], ["O", 0.5703, 0.7592, 0.8788], ["O", 0.2441, 0.7521, 0.7559], ["Si", 0.3328, 0.457, 0.6379], ["Si", 0.4786, 0.8732, 0.6839], ["O", 0.7209, 0.5989, 0.8956], ["Si", 0.6533, 0.0741, 0.6404], ["O", 0.0144, 0.2353, 0.7641], ["O", 0.528, 0.7527, 0.6899], ["O", 0.0578, 0.6247, 0.9181], ["N", 0.551, 0.3833, 0.8686], ["B", 0.857, 0.3989, 0.7154], ["O", 0.5402, 0.4398, 0.8176], ["O", 0.1791, 0.8386, 0.8941], ["O", 0.5914, 0.8236, 0.8301], ["O", 0.0304, 0.1586, 0.8372], ["O", 0.266, 0.1797, 0.86], ["O", 0.9475, 0.7091, 0.6698], ["O", 0.484, 0.5113, 0.966], ["O", 0.2034, 0.2023, 0.9206], ["B", 0.8027, 0.6526, 0.871], ["O", 0.9586, 0.4603, 0.6201], ["O", 0.3186, 0.7538, 0.9192], ["O", 0.6337, 0.231, 0.8204], ["O", 0.4821, 0.3292, 0.73], ["O", 0.118, 0.7369, 0.7047], ["O", 0.4865, 0.496, 0.6201], ["O", 0.3154, 0.6557, 0.9651], ["B", 0.5086, 0.6279, 0.7015], ["O", 0.1311, 0.057, 0.6636], ["Si", 0.665, 0.9723, 0.9515], ["B", 0.0363, 0.8086, 0.8943], ["B", 0.3053, 0.9087, 0.6474], ["Si", 0.3766, 0.2541, 0.9259], ["O", 0.6345, 0.9299, 0.9171], ["B", 0.0715, 0.3205, 0.8921], ["Si", 0.1456, 0.1645, 0.9529], ["O", 0.9465, 0.1482, 0.6659], ["O", 0.2832, 0.5069, 0.6664], ["O", 0.873, 0.3241, 0.6929], ["O", 0.8562, 0.6944, 0.9655], ["O", 0.3529, 0.3229, 0.6586], ["O", 0.8041, 0.1346, 0.9636], ["O", 0.5202, 0.0059, 0.6178], ["B", 0.0852, 0.9605, 0.7312], ["B", 0.5928, 0.4696, 0.8947], ["N", 0.5004, 0.4311, 0.9201], ["B", 0.1908, 0.7396, 0.911], ["B", 0.4954, 0.3942, 0.7567], ["O", 0.3857, 0.7127, 0.79], ["O", 0.8593, 0.4076, 0.8396], ["O", 0.9477, 0.748, 0.8715]]}, "definitions": "The barrier for holes is the channel's valence edge less the insulator's, and that for electrons is the insulator's conduction edge less the channel's. By our own rule, the glass's valence edge passes over one filled level for every 20 anions, which in oxides usually puts it 0.2 to 0.7 eV under the highest, and with nitrogen can put it further. Its conduction edge passes over up to as many empty levels that are spread over fewer than ten atoms.", "run_times": ["r²SCAN and HSE06 on the channel's crystal (8 atoms): 8 s on 16 vCPUs (Intel Xeon).", "melt, quench and vibrations of the glass with PET-MAD, 6 runs (131 atoms): 1,328 to 3,482 s each on 4 vCPUs (AMD EPYC, Intel Xeon).", "r²SCAN relaxation of the glass in the DFT code, 6 runs (131 atoms): 194 to 590 s each on 16 vCPUs (Intel Xeon).", "levels of the glass in the DFT code, once with HSE06 and twice with dielectric-dependent PBE0, 6 runs (131 atoms): 362 to 572 s each on 16 vCPUs (Intel Xeon).", "melt and quench of the insulator on the channel with PET-MAD, 10 runs (297 atoms): 783 to 3,584 s each on 16 vCPUs (AMD EPYC, Intel Xeon).", "r²SCAN relaxation of the stack in the DFT code, 10 runs (393 atoms): 177 to 588 s each on 16 vCPUs (Intel Xeon)."]}